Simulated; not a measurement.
{"formula": "BaCu3Pd4O12", "space_group": "Im-3", "property": "magnetocrystalline anisotropy and orbital moments", "method": {"name": "r²SCAN with spin–orbit coupling, by second variation with a local stand-in for r²SCAN's exchange–correlation kernel in the spins' response", "program": "dft", "known_error": "On 20 ferromagnetic metals in our tests, given their measured structures and orders, it had the measured easy direction for 15 and the anisotropy constant within a factor of two for 10, but another order can reverse its sign."}, "notes": ["These values belong to the calculated collinear order, which may well not be the real one, and another order would have others.", "The finest k-mesh has 216 points, with 123 empty bands and a smearing of 0.1 eV.", "By its cubic symmetry the crystal has no anisotropy of second order.", "The remaining notes are on the crystal's structure and ground state.", "r²SCAN+U can choose the wrong magnetic order, or give one to a crystal that really has none."], "caution": "The crystal's structure or ground state is in some doubt; see the notes after the results.", "structure": {"cell": {"a": 7.545}, "sites": [["Ba", "2a", 0, 0, 0], ["Cu", "6b", 0, 0.5, 0.5], ["Pd", "8c", 0.25, 0.25, 0.25], ["O", "24g", 0, 0.1796, 0.3176]], "relaxed_in": "r²SCAN+U (U = 3 eV on Cu)", "starting_structure": "a calculated one from the Alexandria database"}, "values": {"anisotropy_constant_MJ_per_m3": null}, "ground_state": {"method": "r²SCAN+U", "program": "dft", "energy_above_hull_meV_per_atom": 52, "magnetic_order": "ferromagnetic", "kind_of_order_is_decided_in_this_method": false}, "notes_on_the_results": {"notes": ["None of the figures below is given as a value, since it is an oxide or a halide that comes out as a metal, which is often false and then spoils the anisotropy.", "Spin–orbit coupling is added to the collinear state by second variation. In r²SCAN the spin moments within atomic spheres are Cu 0.41, Pd 0.10, O 0.05 μB. This calculation leaves out the U, so its moments and gap differ from the ground state's. The net spin moment gives μ₀M = 0.13 T.", "Orbital moments within atomic spheres, in second variation, with the spins along a, and positive where parallel to the atom's spin: Cu 0.024; Pd 0.010 μB.", "The remaining notes are on the crystal's structure and ground state.", "The magnetic order is undecided, since the lowest states are too close to rank with confidence.", "The crystal comes out as a metal with its U, which suits insulators: a U favours moments, and an order of charges or orbitals that would open a gap can be missed."]}, "run_times": {"this_property": ["r²SCAN single point with force-theorem magnetic anisotropy, 2 runs (20 atoms, 6×6×6 k-mesh, spin-polarised): 36 to 54 s each on 16 vCPUs (Intel Xeon)."]}}